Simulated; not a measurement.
{"formula": "Ba3Ni4In4", "space_group": "I-43m", "property": "relaxed structure and formation energy", "method": {"name": "r²SCAN", "program": "dft", "known_error": "On alloys and other crystals with few anions or none in our tests, it missed measured formation enthalpies by 0.05 eV per atom and volumes by 1.5% on average. Its competing phases and elements may have used any of our builds. Put on one zero, their energies agreed within 0.13 meV per atom in nine of ten, but about one magnetic run in fifty ended in another state."}, "notes": ["A learned potential took the relaxation's first steps, and DFT finished it. No distortion of lower symmetry was looked for, except any that an order of spins or orbitals brings, so the crystal may be unstable against one.", "The hull is built from a list of measured and predicted phases of these elements, in the same method. Most of those were relaxed by a learned potential and then loosely by DFT, which in a few left the potential's cell as it was.", "In our tests the cohesive energies of 22 transition metals missed by 0.4 eV per atom on average, and a compound carries its elements' errors in proportion.", "The states at the Fermi level are averaged over about 0.1 eV.", "The formation energy is relative to bcc Ba, ferromagnetic fcc Ni and tetragonal In.", "Our list of phases has no other structure of this formula, so none was compared."], "structure": {"cell": {"a": 8.108}, "sites": [["Ba", "6b", 0, 0.5, 0.5], ["Ni", "8c", 0.1088, 0.1088, 0.1088], ["In", "8c", 0.297, 0.297, 0.297]], "relaxed_in": "r²SCAN", "before_relaxation": {"source": "a calculated one from the Alexandria database", "space_group": "I-43m", "cell": {"a": 8.194}, "sites": [["Ba", "6b", 0, 0.5, 0.5], ["Ni", "8c", 0.1086, 0.1086, 0.1086], ["In", "8c", 0.2961, 0.2961, 0.2961]]}}, "values": {"formation_energy_eV_per_atom": -0.275, "energy_above_hull_meV_per_atom": 114, "cohesive_energy_eV_per_atom": 3.39, "band_gap_eV": 0.0, "states_at_fermi_level_per_eV_per_atom": 0.65, "unenhanced_sommerfeld_coefficient_mJ_per_K2_per_mol_of_atoms": 1.54, "density_g_per_cm3": 6.89, "volume_Å3_per_atom": 24.22, "magnetic_order": "none", "dimensions_of_bonding": 3, "is_polar": false, "nearest_neighbours_Å": {"Ni–Ni": 2.49, "Ni–In": 2.64, "Ba–In": 3.35}, "neighbours": {"Ba": "8 In (4 at 3.35 and 4 at 3.78 Å), 4 Ni at 3.41 Å and 4 Ba at 4.05 Å", "Ni": "3 Ni at 2.49 Å, 4 In (1 at 2.64 and 3 at 2.75 Å) and 3 Ba at 3.41 Å", "In": "4 Ni (1 at 2.64 and 3 at 2.75 Å) and 6 Ba (3 at 3.35 and 3 at 3.78 Å)"}, "lowest_mixture_of_other_formulas": [{"formula": "BaIn", "space_group": "Cmcm", "share_of_atoms": 0.364, "formation_energy_eV_per_atom": -0.579, "structure_is_from": "the Materials Project"}, {"formula": "Ni", "share_of_atoms": 0.364}, {"formula": "BaIn2", "space_group": "Imma", "share_of_atoms": 0.273, "formation_energy_eV_per_atom": -0.655, "structure_is_from": "the Materials Project"}], "energy_above_that_mixture_meV_per_atom": 114}, "notes_on_the_results": {"notes": ["No lower state came from starting with parallel or opposed spins."]}, "run_times": {"relaxation_and_ground_state": ["The learned potential PET-OMat, first guess at the structure, which DFT may not use (11 atoms): 10 s on 4 vCPUs (AMD EPYC).", "r²SCAN single point, 10 runs: from 7 s (11 atoms, 5×5×5 k-mesh, light settings) to 46 s (22 atoms, 54 k-points, spin-polarised, light settings) on 4 vCPUs (AMD EPYC), summing to 3.1 min.", "r²SCAN single point, 2 runs (22 atoms, spin-polarised, light settings): 12 s (54 k-points) and 27 s (108 k-points) on 16 vCPUs (AMD EPYC).", "r²SCAN relaxation (11 atoms, 6×6×6 k-mesh, 4 steps): 10 s on 16 vCPUs (AMD EPYC).", "r²SCAN single point with band energies (11 atoms, 6×6×6 k-mesh, bands at 50 k-points): 31 s on 4 vCPUs (AMD EPYC).", "Together these used 28 vCPU-minutes."]}}